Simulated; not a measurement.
{"material": "amorphous Si₆₀Al₄₀ oxynitride with 31% N", "family": "silicate glasses and oxynitrides", "design": {"base": "Si", "second": "Al", "second_percent": 40, "third": null, "third_percent": 0, "fourth": null, "fourth_percent": 0, "nitrogen": 31}, "nominal_atomic_percent": {"Al": 15.63, "N": 18.88, "O": 42.03, "Si": 23.45}, "method": "One cell of this glass, which learned potentials quenched from the melt and DFT then relaxed. One cell's values scatter about the glass's. Springs kept the hot anions from pairing. So fast a quench leaves more disorder than a real glass has, and the composition may really crystallise or unmix. VASP then calculated the cells in r²SCAN+rVV10 at one k-point, without spin. A learned potential proposes how the ions follow a strain or a field, and directions in which it slides are pinned. That can leave one cell's modulus a fifth too high. The moduli are Voigt's averages, an upper bound. Neighbours are counted within 1.32 times the cation's usual distance to its three nearest anions, and their means are over the cations. The mean bond length averages each kind of bond's median. The formation energy is from the elements' crystals and molecules, with no correction. The electrons' responses are plain r²SCAN's. The spectrum is of independent electrons on a finer mesh, with the empty bands raised by HSE06's shift. Tauc's line is fitted where α is 30,000 to 200,000 per cm, and no gap is given where it ends well below the cells' lowest transitions. The index is at 633 nm, from ε∞ in a finite field, with that spectrum's dispersion.", "check_against_measurements": {"summary": "Against measurements on dense films and bulk glasses of oxides and oxynitrides, this method's mean error, and its root-mean-square error in a change, were: density 1% low and 5% (45 cases); Young's modulus 18% low and 21% (29 cases); index 1% high and 3% (34 cases); dielectric constant κ 3% low and 37% (76 cases); Tauc gap 13% low and 23% (31 cases, and 1 with no value). Over amorphous materials of all sorts, they were 1% high and 2% for 50 bond lengths, and 1% high and 13% for 53 coordination numbers. No formation energy or thermal conductivity was compared.", "properties": {"density": {"bar": "met", "least_change_taken_as_resolved": "12%"}, "Young's modulus": {"bar": "missed, with an error in a change of 21% (23% among films), against a bar of 11% and 64% for predicting no change", "least_change_taken_as_resolved": "26%"}, "refractive index": {"bar": "missed, with an error in a change of 4.1% among films, against a bar of 3.5% and 19% for predicting no change", "least_change_taken_as_resolved": "7%"}, "dielectric constant κ": {"bar": "missed, with an error in a change of 37% (45% among films), against a bar of 15% and 90% for predicting no change", "least_change_taken_as_resolved": "57%"}, "Tauc gap": {"bar": "missed, with an error in a change of 23%, against a bar of 9% and 39% for predicting no change", "least_change_taken_as_resolved": "26%"}, "mean bond length": {"bar": "missed, with an error in a change of 2.7% among films, against a bar of 2% and 22% for predicting no change", "least_change_taken_as_resolved": "4%"}, "mean coordination number": {"bar": "missed, with an error in a change of 13% (15% among films), against a bar of 10% and 69% for predicting no change", "least_change_taken_as_resolved": "17%"}}}, "atoms_in_the_cell": {"Al": 16, "N": 20, "O": 42, "Si": 24}, "density_g_per_cm3": 2.796, "youngs_modulus_gpa": 124.062, "mean_coordination": 4.1, "mean_bond_length_angstrom": 1.733, "formation_energy_ev_per_atom": -2.367, "bulk_modulus_gpa": 84.403, "shear_modulus_gpa": 49.426, "failures": [], "structure_from_the_learned_potential": {"cubic_cell_side_angstrom": 10.681, "positions_angstrom": {"Al": [[4.836, 1.937, 7.264], [10.396, 10.221, 8.548], [10.554, 1.478, 2.824], [1.217, 0.405, 0.667], [0.976, 10.45, 5.472], [5.565, 7.085, 0.673], [2.138, 2.79, 6.047], [4.583, 4.688, 7.596], [8.838, 6.171, 1.586], [2.055, 3.624, 1.642], [2.335, 7.955, 4.391], [3.541, 0.21, 4.743], [7.559, 2.886, 2.859], [7.354, 3.47, 6.104], [3.46, 1.434, 2.152], [1.029, 6.866, 1.529]], "N": [[5.922, 9.462, 4.351], [4.808, 8.297, 1.942], [6.203, 3.202, 7.57], [2.211, 7.05, 10.644], [8.912, 2.399, 6.026], [10.392, 5.755, 0.82], [5.184, 0.816, 5.787], [4.528, 5.505, 0.609], [10.058, 7.906, 2.129], [2.347, 9.656, 0.488], [9.067, 7.062, 4.726], [7.357, 6.556, 0.576], [7.832, 10.524, 5.545], [1.554, 1.822, 1.918], [5.498, 2.982, 10.249], [1.38, 6.466, 4.887], [8.502, 9.52, 3.116], [6.757, 1.142, 3.178], [6.203, 6.629, 3.964], [5.736, 9.133, 7.291]], "O": [[0.108, 8.728, 4.827], [9.579, 4.69, 7.033], [7.56, 5.107, 5.648], [0.741, 8.959, 9.089], [9.229, 2.524, 2.721], [0.851, 2.847, 7.168], [6.338, 0.256, 9.965], [2.193, 1.102, 5.537], [6.416, 3.127, 4.626], [10.526, 7.125, 7.081], [4.932, 5.845, 6.393], [10.547, 3.217, 0.05], [0.294, 0.819, 9.812], [4.313, 1.105, 8.688], [3.769, 3.226, 1.704], [3.264, 8.758, 8.64], [8.327, 9.484, 0.405], [3.277, 10.361, 2.927], [6.159, 5.384, 8.922], [10.44, 10.645, 1.674], [4.262, 0.873, 0.722], [8.677, 10.319, 8.714], [7.985, 4.218, 9.808], [9.398, 2.465, 8.502], [8.353, 5.221, 3.016], [10.435, 0.022, 6.794], [1.598, 3.673, 4.653], [4.073, 7.586, 4.522], [3.684, 3.234, 6.802], [8.545, 1.388, 0.014], [3.712, 5.106, 4.185], [5.426, 7.972, 9.827], [2.155, 8.011, 2.618], [8.639, 6.559, 8.763], [3.447, 5.345, 8.73], [4.098, 1.778, 3.799], [2.005, 4.424, 0.027], [6.354, 3.75, 1.964], [10.384, 0.661, 4.473], [1.704, 5.164, 2.527], [2.463, 9.463, 5.262], [0.363, 5.281, 8.92]], "Si": [[2.13, 8.561, 9.844], [3.16, 5.674, 10.269], [5.384, 8.097, 3.532], [9.334, 9.417, 1.631], [9.909, 5.943, 7.999], [6.548, 3.741, 9.15], [7.298, 10.399, 3.859], [9.979, 3.12, 7.138], [7.771, 5.957, 4.34], [9.529, 8.333, 3.729], [5.068, 1.301, 10.104], [5.1, 3.94, 1.002], [5.641, 1.737, 4.32], [7.554, 5.862, 9.754], [4.866, 8.675, 8.547], [4.81, 6.086, 4.853], [6.187, 10.028, 6.022], [9.224, 0.778, 5.764], [10.614, 7.088, 5.489], [9.819, 2.04, 9.96], [2.07, 5.095, 4.135], [7.904, 0.002, 10.066], [0.356, 4.739, 10.426], [3.245, 9.078, 1.846]]}}, "structure_relaxed_by_dft": {"cubic_cell_side_angstrom": 10.691, "positions_angstrom": {"Al": [[4.84, 1.931, 7.271], [10.41, 10.228, 8.555], [10.564, 1.481, 2.826], [1.218, 0.414, 0.662], [0.979, 10.47, 5.478], [5.564, 7.086, 0.676], [2.148, 2.803, 6.074], [4.607, 4.703, 7.622], [8.848, 6.182, 1.575], [2.057, 3.628, 1.648], [2.328, 7.972, 4.401], [3.529, 0.223, 4.751], [7.554, 2.86, 2.854], [7.376, 3.469, 6.102], [3.467, 1.434, 2.155], [1.036, 6.873, 1.532]], "N": [[5.949, 9.451, 4.358], [4.807, 8.302, 1.944], [6.229, 3.179, 7.575], [2.223, 7.06, 10.662], [8.938, 2.408, 6.016], [10.411, 5.757, 0.836], [5.179, 0.801, 5.788], [4.533, 5.502, 0.613], [10.079, 7.92, 2.124], [2.348, 9.67, 0.493], [9.074, 7.081, 4.733], [7.358, 6.569, 0.568], [7.841, 10.537, 5.547], [1.558, 1.825, 1.926], [5.513, 2.978, 10.261], [1.383, 6.472, 4.903], [8.516, 9.531, 3.112], [6.747, 1.131, 3.173], [6.204, 6.635, 3.974], [5.745, 9.126, 7.298]], "O": [[0.119, 8.737, 4.828], [9.596, 4.706, 7.033], [7.565, 5.107, 5.646], [0.728, 8.963, 9.121], [9.23, 2.519, 2.725], [0.857, 2.86, 7.192], [6.346, 0.251, 9.975], [2.191, 1.118, 5.553], [6.43, 3.113, 4.632], [10.535, 7.15, 7.092], [4.936, 5.854, 6.405], [10.558, 3.221, 0.033], [0.288, 0.819, 9.814], [4.318, 1.107, 8.699], [3.769, 3.22, 1.693], [3.26, 8.769, 8.65], [8.346, 9.503, 0.402], [3.283, 10.376, 2.937], [6.158, 5.372, 8.914], [10.454, 10.663, 1.672], [4.28, 0.867, 0.735], [8.69, 10.339, 8.713], [7.994, 4.231, 9.818], [9.394, 2.477, 8.5], [8.366, 5.259, 3.012], [10.45, 0.027, 6.804], [1.6, 3.679, 4.675], [4.069, 7.592, 4.527], [3.699, 3.242, 6.822], [8.547, 1.398, 0.004], [3.715, 5.11, 4.199], [5.409, 7.963, 9.836], [2.152, 8.023, 2.626], [8.632, 6.567, 8.757], [3.455, 5.343, 8.747], [4.098, 1.787, 3.801], [2.003, 4.434, 0.034], [6.36, 3.75, 1.975], [10.397, 0.655, 4.471], [1.714, 5.17, 2.535], [2.463, 9.485, 5.265], [0.354, 5.302, 8.937]], "Si": [[2.13, 8.57, 9.864], [3.165, 5.679, 10.286], [5.385, 8.104, 3.535], [9.353, 9.426, 1.63], [9.915, 5.961, 8.004], [6.565, 3.724, 9.154], [7.306, 10.405, 3.856], [9.992, 3.129, 7.138], [7.778, 5.971, 4.346], [9.545, 8.344, 3.726], [5.076, 1.299, 10.119], [5.108, 3.939, 1.005], [5.641, 1.731, 4.323], [7.548, 5.874, 9.757], [4.866, 8.674, 8.55], [4.817, 6.093, 4.863], [6.197, 10.021, 6.025], [9.236, 0.779, 5.77], [10.621, 7.099, 5.497], [9.825, 2.045, 9.956], [2.07, 5.102, 4.148], [7.914, 0.005, 10.068], [0.355, 4.747, 10.438], [3.247, 9.088, 1.848]]}}, "run_times": ["melt and quench on the learned potential PET-MAD-S 1.6 (with VASP's single points, to correct its pressure), 6 runs (97 to 102 atoms): 4,289 to 6,555 s each on 4 vCPUs (AMD EPYC).", "r²SCAN+rVV10 relaxation in VASP, 6 runs (97 to 102 atoms): 188 to 352 s each on 16 vCPUs (AMD EPYC).", "r²SCAN response to a field in VASP, 4 runs (97 to 100 atoms): 546 to 1,167 s each on 16 vCPUs (AMD EPYC, Intel Xeon).", "r²SCAN+rVV10 force constants in VASP, 4 runs (97 to 100 atoms): 307 to 360 s each on 16 vCPUs (AMD EPYC, Intel Xeon).", "r²SCAN+rVV10 elastic constants in VASP, 6 runs (97 to 102 atoms): 430 to 936 s each on 16 vCPUs (AMD EPYC, Intel Xeon).", "HSE06 levels in VASP, 4 runs (97 to 100 atoms): 88 to 145 s each on 16 vCPUs (AMD EPYC).", "r²SCAN optical spectrum in VASP, 4 runs (97 to 100 atoms): 274 to 491 s each on 16 vCPUs (AMD EPYC, Intel Xeon)."]}